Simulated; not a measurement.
{"formula": "La2CuIn2", "space_group": "C2/m", "property": "plasma frequency and Fermi velocity", "method": {"name": "r²SCAN", "program": "The DFT code and BoltzTraP2 26.3.1", "known_error": "In our tests on 28 metals, its plasma frequencies missed the measured ones by 13% in the median and were mostly too high, most of all in the magnets Fe and FeSn, at 1.7 and 2.6 times the measured."}, "notes": ["BoltzTraP2 interpolated the bands from 1639 irreducible k-points. The sums over the Fermi surface are at 300 K, without spin–orbit coupling. The plasma frequency is Drude's, unscreened. All electrons are taken to have one mean free path λ, which isn't calculated. Correlations that make electrons heavier are left out."], "structure": {"cell": {"a": 11.27, "b": 4.77, "c": 11.672, "beta": 118.19}, "sites": [["La", "4i", 0.02, 0, 0.3371], ["La", "4i", 0.1865, 0, 0.1108], ["Cu", "4i", 0.2746, 0, 0.6528], ["In", "4i", 0.3498, 0, 0.4373], ["In", "4i", 0.4844, 0, 0.121]], "relaxed_in": "r²SCAN", "starting_structure": "a calculated one from the Alexandria database"}, "values": {"plasma_frequency_eV": 2.23, "rms_fermi_velocity_1e5_m_per_s": 2.38, "resistivity_times_mean_free_path_1e-16_ohm_m2": 26.4, "lowest_plasma_frequency_eV": 1.92, "highest_plasma_frequency_eV": 2.64, "resistivity_times_mean_free_path_along_best_axis_1e-16_ohm_m2": 20.2, "resistivity_times_mean_free_path_along_worst_axis_1e-16_ohm_m2": 34.7}, "ground_state": {"method": "r²SCAN", "program": "dft", "energy_above_hull_meV_per_atom": 47, "magnetic_order": "none"}, "notes_on_the_results": {"notes": ["The plasma frequency is 2.64 eV along b, 2.05 at 6° from [10−1] and 1.92 at 4° from [101], with a root mean square of 2.23. On their own k-mesh, these sums have 0.93 states per eV and atom at the Fermi level.", "The resistivity times λ is 20.2 × 10⁻¹⁶ Ω m² along b, 28.5 at 5° from a and 34.7 at 5° from the normal to the ab plane, with a harmonic mean of 26.4."]}, "run_times": {"this_property": ["r²SCAN single point with band energies, 7 runs (10 atoms, 192 k-points): from 12 s (bands at 82 k-points) to 75 s (bands at 1,639 k-points) on 16 vCPUs (AMD EPYC), summing to 4.3 min.", "BoltzTraP2, band interpolation and Boltzmann transport, 4 runs (10 atoms, 7 bands): from 3 s (82 irreducible k-points) to 14 s (1,639 irreducible k-points) on 4 vCPUs (AMD EPYC), summing to 25 s.", "Together these used 70 vCPU-minutes."]}}